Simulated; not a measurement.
{"formula": "Sr2In3Sn3", "space_group": "Pmmm", "property": "optical response and colour of a metal", "method": {"name": "r²SCAN", "program": "dft", "known_error": "In our tests on 21 metals, its reflectance near 633 nm missed the measured one by 4 percentage points in the median, but by 19 to 28 in copper, TiN and AuAl₂, and in an earlier test by 38 in VN."}, "notes": ["The spectrum is that of independent particles, without local fields or spin–orbit coupling. The free electrons' damping isn't calculated, but taken as 0.1 eV. The transitions between bands are smeared by 0.1 eV, and their lifetimes, which would smooth peaks and dips, are left out.", "A reflectance is a flat surface's at normal incidence, and the colour is that of its mirror reflection in daylight. They and ε are means over polarisations. The film is free-standing and has that mean ε, and the sunlight is AM1.5G. The sphere is far smaller than the wavelength, and a value for a range is a mean over photon energy.", "The lowest plasmon is taken as the first energy at which ε₁ rises through zero with an ε₂ under 2, or under 5 if that zero is sharp. The strongest peak of energy loss can lie far higher. Over 8 eV ε₁ often grazes zero, so the plasmon can be many eV wide, and another zero could have counted. Its energy hasn't been tested against measurement.", "The remaining notes are on the crystal's structure and ground state.", "r²SCAN puts grey tin, the reference for Sn, about 0.1 eV per atom too far below white tin, the metal (against the real difference in Mehl et al., arXiv:2010.07168). So a metal's formation energy can be about 0.1 eV too high for each Sn atom, as our fit to measured intermetallics also finds, with a wide scatter. That changes its energy above the hull only where elemental Sn is a competing phase."], "values": {"unscreened_plasma_energy_of_free_electrons_eV": 6.32, "least_unscreened_plasma_energy_over_polarisations_eV": 6.07, "polarisation_of_plasmon_and_onset": "none, as they are those of the mean ε", "lowest_plasmon_eV": 11.95, "interband_onset_eV": null, "reflectance_percent": {"450 nm": 77, "550 nm": 76, "633 nm": 78, "650 nm": 78}, "permittivity_at_633_nm": {"ε1": -21, "ε2": 17}, "interband_ε2": {"0.5 eV": 114, "0.75 eV": 56, "1 eV": 35, "1.25 eV": 29, "1.5 eV": 23, "2 eV": 15, "3 eV": 6.1, "5 eV": 4.0}, "plasmonic_quality_−ε1/ε2_at_633_nm": 1.2, "colour_CIELAB": {"L*": 90, "a*": 1, "b*": 0, "C*": 1}, "sunlight_absorbed_by_an_opaque_piece_percent": 19, "daylight_through_a_10_nm_film_percent": 23, "width_of_hyperbolic_range_eV": 0.0, "absorption_of_a_small_sphere_in_water_um2_per_um3": {"400 to 700 nm": 12, "700 to 1350 nm": 2.5}, "mean_interband_ε2_from_800_to_2500_nm": 45}, "structure": {"cell": {"a": 4.815, "b": 4.944, "c": 9.506}, "sites": [["Sr", "2q", 0, 0, 0.2516], ["In", "1e", 0, 0.5, 0], ["In", "2t", 0.5, 0.5, 0.2473], ["Sn", "1b", 0.5, 0, 0], ["Sn", "1d", 0.5, 0, 0.5], ["Sn", "1g", 0, 0.5, 0.5]], "relaxed_in": "r²SCAN", "starting_structure": "a calculated one, made by putting other elements into a structure from the Materials Project or the Crystallography Open Database and relaxing it with the learned potential PET-OMat"}, "ground_state": {"method": "r²SCAN", "program": "dft", "energy_above_hull_meV_per_atom": 92, "magnetic_order": "none"}, "notes_on_the_results": {"notes": ["The free electrons' plasma energy is 6.32 eV (6.3 along a, 6.6 along b and 6.1 along c). With the transitions between bands, the lowest plasmon lies at 11.95 eV, where the mean ε₁ rises through zero and ε₂, with the free electrons' part, is 0.22.", "Up to 8 eV, the mean ε₂ of the transitions between bands has a local peak of 5.0 at 5.4 eV. It is already over 1 at 0.3 eV, the lowest energy that is looked at, so no onset is given. A clear window, in which it stays under 1 just above the plasmon, is looked for only where the plasmon lies under 5 eV.", "At 633 nm, depending on the polarisation, it reflects 77% along a, 80% along b and 76% along c, a contrast of 4 points.", "Between 0.5 and 5 eV, a small sphere of it in water absorbs with its most prominent peak at 4.23 eV, where its cross-section for each volume is 134 μm² per μm³ and ε is −3.6 + 3.3i for the polarisation that absorbs most. The sphere's plasmon needs ε₁ near −3.5 and a small ε₂."]}, "run_times": {"this_property": ["r²SCAN single point with independent-particle optics (8 atoms, 280 k-points, 140-point k-mesh for the optics, 124 bands, k·p interpolation between the k-points): 86 s on 4 vCPUs (AMD EPYC)."]}}